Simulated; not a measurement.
{"formula": "Sc3CrRu4", "space_group": "P4/mmm", "property": "Bader charges", "method": {"name": "r²SCAN, with Bader's analysis of the density", "program": "our DFT code", "known_error": "In our tests on over 100 crystals, our DFT code's and VASP's mean charges of an element differed by 0.01 e in the median, and by about 0.3 e at most, in perchlorates, where our DFT code's match a calculation with all the electrons."}, "notes": ["Sites are numbered by element in the order of the structure's list, and are given only where an element's atoms differ by 0.05 e or more.", "A Bader charge is not an oxidation state: in a salt it's usually smaller, and in an alloy it also counts how the atoms share the space.", "Our own script averages the atoms' charges, and gives any maximum of the density on a bond between two like atoms of a non-metal or metalloid to those atoms.", "Electrons between the atoms, as in an electride, count as an atom's unless the density has a maximum there.", "The remaining notes are on the crystal's structure and ground state.", "r²SCAN puts the magnetic metals Cr, Fe and Co too low in energy beside many of their compounds, so one that has been made can seem unstable, most of all where that element is among its competing phases.", "r²SCAN can give a metal moments that are too large, or that the real one lacks, and can choose the wrong order."], "values": {"mean_charges_e": {"Sc": 1.47, "Cr": 0.82, "Ru": -1.31}, "charges_of_unlike_sites_e": {"Ru1": -1.49, "Ru2": -1.13}, "mean_basin_volumes_Å3": {"Sc": 9.8, "Cr": 10.6, "Ru": 20.9}}, "structure": {"cell": {"a": 3.13, "c": 12.621}, "sites": [["Sc", "1a", 0, 0, 0], ["Sc", "2g", 0, 0, 0.2546], ["Cr", "1b", 0, 0, 0.5], ["Ru", "2h", 0.5, 0.5, 0.1292], ["Ru", "2h", 0.5, 0.5, 0.3881]], "relaxed_in": "r²SCAN", "starting_structure": "a calculated one from the Alexandria database"}, "ground_state": {"method": "r²SCAN", "program": "our DFT code", "energy_above_hull_meV_per_atom": 46, "magnetic_order": "antiferromagnetic"}, "run_times": {"this_property": ["Our DFT code, r²SCAN single point with Bader charges (16 atoms, 360 k-points, spin-polarised): 39 s on 16 vCPUs (AMD EPYC)."]}}